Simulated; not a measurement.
{"material": "P4₂/mnm MoO₂(100) on Fm-3m Ir(111)", "family": "joints between two conductors", "design": {"substrate": "Ir", "film": "MoO2 P4_2/mnm", "fit": 1}, "method": "One abrupt interface between two stoichiometric slabs in vacuum, at 0 K, with the film strained to the substrate. Indices are on the axes of each space group's standard setting. Each crystal was relaxed beforehand in r²SCAN+rVV10 in VASP. The learned potential PET-MAD ranked its faces and endings, and with D3 chose the arrangement, and but for magnetic metals and some other magnets set the film's thinning and inner displacements and each slab's far face, which DFT holds as they are. r²SCAN+rVV10 in our DFT code (PAW, 480 eV, dipole correction) relaxed up to 6 Å on each side of the interface, and the same atoms of each slab alone, for up to three pairs of endings. The values are those of the pair with the highest work of separation less the cost of its two cuts, which is the potential's less what the bare slabs gain in DFT.", "check_against_measurements": {"summary": "The works were compared with published values for 30 pairs. The 6 pairs of solid elements, whose values rest on estimated surface energies, were 0.27 J/m² off (root mean square), but the 24 of a metal on a carbide, nitride or boride, mostly measured as liquid drops and then raised by 28% (the median by which the solid metals' calculated surface energies exceed their liquids' measured surface tensions), were 1.3 J/m² too high on average, and their differences hardly beat predicting none (1.15 against 1.26 J/m²). The work functions of 41 faces, nearly all of elements, were 0.31 eV off, and 0.11 eV too low on average. Works between other compounds, and the distance, are unchecked. About a fifth of the library was added after this comparison: most of its magnets, ordered alloys and semimetals, every crystal of over 24 atoms, and those with Pr, Nd or a noble gas.", "properties": {"work of separation": {"bar": "missed, with an error in a change of 1.18 J/m², against a bar of 0.45 and 1.44 for predicting no change", "least_change_taken_as_resolved": "1.45 J/m²"}, "contact potential": {"bar": "missed, with an error in a change of 0.41 eV, against a bar of 0.30 and 0.82 for predicting no change", "least_change_taken_as_resolved": "0.45 eV"}}}, "warnings": ["MoO₂ is taken to have no magnetic order, and so has no spin here, whether or not r²SCAN would give it a moment.", "Nothing tests how far the two crystals would react in time, or whether this interface could be grown. Other faces, endings or oxygen contents can give very different values."], "substrate": {"formula": "Ir", "space_group": "Fm-3m", "lattice_lengths_A": [3.833, 3.833, 3.833], "face": "(111)", "cells_in_the_ending": 1, "outer_planes_before_relaxing": "Ir, Ir at 2.2 Å", "bare_work_function_eV": 5.63}, "film": {"formula": "MoO2", "space_group": "P4_2/mnm", "lattice_lengths_A": [4.912, 4.912, 2.706], "face": "(100)", "cells_in_the_ending": 1, "outer_planes_before_relaxing": "O, Mo at 1.1 Å, O at 2.1 Å, O at 2.5 Å", "on_the_relaxed_bare_face": "each element's outermost atom lies at a depth of 0.0 Å for O and 1.3 Å for Mo", "note": "The lattice lengths are the unstrained crystal's, and the bare levels the strained film's.", "bare_work_function_eV": 6.22}, "fit": "1 cell of MoO₂(100) on 2 of Ir(111), with [001] along [10-1], in 12.7 Å² and 27 atoms; the film is strained by +0.2% and −4.4% in the plane and +2.7% along its normal", "values": {"work_of_separation_J_per_m2": 2.39, "shortest_distance_across_A": 2.04, "contact_potential_eV": 0.59}, "standard_errors": {}, "definitions": {"work_of_separation_J_per_m2": "The energy to part the interface into two relaxed slabs, with the film still strained.", "shortest_distance_across_A": "The shortest distance between an atom of the substrate and one of the film.", "contact_potential_eV": "The film's work function less the substrate's, on the bare faces that join."}, "search": ["the learned potential PET-MAD, with D3's dispersion, relaxed 32 placings, and has a work of separation of 1.85 J/m² for this one", "MoO₂ ends, before relaxing and in one cell of its face, in O, Mo at 1.1 Å, O at 2.1 Å, O at 2.5 Å"], "other_endings": [], "bonding": "shortest distance across 2.04 Å (O–Ir, the film's atom first); contacts within 1.17 times their covalent radii and 0.7 Å of both atoms' shortest: O–Ir 7.9 per nm² at 2.04 Å, Mo–Ir 7.9 per nm² at 2.39 Å", "structure": {"cell_A": [[2.71, 0.0, 0.0], [0.0, 4.694, 0.0], [0.0, 0.0, 38.4]], "symbols": "Ir Ir Ir Ir Ir Ir Ir Ir Ir Ir Ir Ir O Mo O O Mo O O Mo O O Mo O O Mo O", "substrate_atoms": 12, "positions_from_the_learned_potential_A": [[1.36, 0.78, 6.74], [0.0, 1.56, 8.91], [0.0, 0.0, 11.11], [1.35, 0.79, 13.33], [0.0, 1.58, 15.56], [2.71, 4.62, 17.7], [0.0, 3.13, 6.74], [1.36, 3.91, 8.91], [1.36, 2.35, 11.11], [2.71, 3.13, 13.34], [1.35, 3.93, 15.54], [1.36, 2.34, 17.91], [2.7, 1.62, 31.66], [1.35, 1.4, 30.33], [2.7, 0.23, 29.48], [1.35, 2.64, 28.96], [2.7, 3.72, 27.84], [1.35, 0.11, 26.84], [2.7, 2.45, 26.42], [1.35, 1.39, 25.35], [2.7, 0.26, 24.37], [1.35, 2.63, 23.86], [2.7, 3.77, 22.83], [1.35, 0.21, 21.97], [2.7, 2.51, 21.28], [1.34, 1.5, 20.17], [2.7, 0.1, 19.75]], "relaxed_positions_A": [[1.36, 0.78, 6.74], [0.0, 1.56, 8.91], [0.0, 0.0, 11.11], [1.36, 0.79, 13.33], [0.0, 1.57, 15.55], [2.71, 4.64, 17.69], [0.0, 3.13, 6.74], [1.36, 3.91, 8.91], [1.36, 2.35, 11.11], [2.71, 3.13, 13.32], [1.35, 3.91, 15.52], [1.36, 2.34, 17.89], [2.7, 1.64, 31.62], [1.35, 1.41, 30.29], [2.7, 0.24, 29.44], [1.35, 2.66, 28.92], [2.7, 3.73, 27.8], [1.35, 0.12, 26.8], [2.7, 2.46, 26.38], [1.35, 1.4, 25.3], [2.7, 0.28, 24.33], [1.35, 2.66, 23.84], [2.7, 3.79, 22.78], [1.35, 0.25, 21.96], [2.7, 2.53, 21.25], [1.35, 1.53, 20.14], [2.7, 0.12, 19.73]], "largest_force_eV_per_A": 0.023}, "run_times": ["structure search with the learned potential PET-MAD and D3 (27 atoms): 78 s on 16 vCPUs (AMD EPYC).", "r²SCAN+rVV10 relaxation of a slab in our DFT code, 3 runs (12 to 27 atoms): 20 to 46 s each on 16 vCPUs (AMD EPYC).", "r²SCAN+rVV10 single point of a slab in our DFT code, 3 runs (12 to 27 atoms): 11 to 37 s each on 16 vCPUs (AMD EPYC, Intel Xeon)."]}